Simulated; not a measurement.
{"material": "amorphous SiO₂/largely crystalline HfO₂ with an oxide layer of 50% Sc and 50% Y", "family": "dipole layers between amorphous silica and largely crystalline hafnia", "design": {"dopant": "Y", "codopant": "Sc", "share": 50}, "added_cations_1e14_per_cm2": {"Sc": 3.63, "Y": 3.63}, "method": "Learned potentials made this structure. NEP89 quenched the two films, and PET-MAD relaxed them, and then, with every mass set to 25 u, melted the middle of the stack at 5000 K, held it at 3200 K for 4.5 ps, cooled it to 1400 K in 9 ps and then to 100 K, and relaxed it. r²SCAN at 500 eV (PAW, Γ point, dipole correction) then relaxed it for up to 12 steps, towards 0.12 eV/Å. Atoms tagged 0 stayed where the potentials put them, and those tagged 2 moved as one body. The undoped stacks' and crystalline oxides' values were calculated beforehand in the DFT code, with the same PAW files. A threshold shift is the vacuum step of a blank, which is the same stack with a layer of HfO₂, less this stack's.", "check_against_measurements": "This method missed its check: for six elements, differences between mean shifts were 0.32 V off, where 0.25 was allowed and predicting no change gives 0.44. That supports a large change's direction, and not its size. The other quantities are unchecked. Measured with Sc alone, in other stacks: −0.05 V for a whole film of its oxide, with fixed charge taken out (Adachi et al., ECS Transactions 11(4), 157, 2007). Measured with Y alone, in other stacks: −0.14 V for 0.1 nm of its oxide, and −0.22 V for 0.7 nm (Zheng et al., IEEE Transactions on Electron Devices, 2022).", "limits": "There is no silicon channel, gate metal or fixed charge, and the layer was put at the interface by hand. The potentials have no explicit long-range electrostatics. PET-MAD's energies favour large dipoles more than r²SCAN's do, so it probably exaggerates differences between layers. The slab's free faces can set its gap. The melt's height is fixed by an assumed volume for each oxide, which the added thickness mostly repeats.", "note": "This is one small glass. Its step scatters from glass to glass by 0.6 to 1.2 V, depending on the layer, so only the mean of many is a prediction. A state's shares are as the DFT code divides it among the atoms, and another division would give other shares.", "zero_of_the_shifts": "The blank only adds HfO₂ to HfO₂, which should shift nothing, yet its vacuum step lies 0.26 ± 0.05 V from that of the stack with no layer, for an unknown cause. So the zero of these shifts is unsure by about that much, and those from the blank were mostly more negative than the measured ones.", "threshold_shift_of_all_cells_V": {"mean": -0.287, "standard_error": 0.081, "cells": 128, "mean_from_the_stack_with_no_layer": -0.023}, "r2SCAN": {"vacuum_step_hafnia_less_silica_eV": -0.454, "slab_gap_eV": 3.986, "highest_filled_state_shares": {"O": 0.96, "Si": 0.0, "Hf": 0.02, "Sc": 0.01, "Y": 0.0}, "lowest_empty_state_shares": {"O": 0.41, "Si": 0.0, "Hf": 0.51, "Sc": 0.07, "Y": 0.02}, "threshold_shift_V": -0.342, "largest_force_left_eV_per_angstrom": 0.059, "dopants": {"Sc": {"effective_coordination_number": 4.8, "oxygen_bond_angstrom": 2.066, "share_of_its_oxygens_on_Si": 0.24, "share_of_its_oxygens_on_Hf": 0.76}, "Y": {"effective_coordination_number": 5.79, "oxygen_bond_angstrom": 2.286, "share_of_its_oxygens_on_Si": 0.43, "share_of_its_oxygens_on_Hf": 0.61}}, "Si_O_Si_bridges": 43, "oxygens_on_one_Si": 10, "O_O_bonds": 0}, "structure_from_the_learned_potentials": {"cell_angstrom": [10.5, 10.5, 29.0], "elements": "O Si O O Si O O O Si O O O Si Si O O Si O O Si Si Si O O O O O O O Si Si O O Si O Si Si O Si O O O O O O O Si O O Si O Si O Si O Si O O O Si O O O Si O O Si Si O O O O O O Hf O O Hf O Hf O Hf O O Hf O O O O O O Hf O O Hf Hf O O Hf O Hf O O O O O O Hf Hf Hf O Hf O Hf Hf O Hf O O O O Hf O O O Hf Hf O O Hf O O O Hf O O Hf O O O Hf O O O O O O O O O O Sc Sc Y Y O O Y O O Sc Y Sc O", "tags": "11101001111001111000000001101101110011010000100011111010011010010000101122212222121121212211212111112211211111222112112211221221122212111222122111111111111111111111", "positions_angstrom": [[0.251, 10.38, 12.857], [9.152, 2.933, 13.07], [5.955, 6.142, 9.235], [5.727, 4.44, 7.375], [5.066, 8.668, 11.268], [9.86, 3.636, 5.975], [4.069, 10.345, 7.713], [8.582, 7.08, 10.978], [0.797, 1.173, 12.013], [6.839, 3.76, 9.694], [5.98, 7.673, 12.227], [3.89, 1.062, 5.371], [5.192, 7.603, 6.159], [6.859, 0.104, 9.53], [0.121, 5.573, 10.014], [3.067, 5.945, 9.377], [1.481, 6.347, 9.39], [2.062, 2.992, 5.724], [9.553, 6.292, 6.133], [6.739, 4.906, 8.532], [4.602, 10.347, 6.168], [10.162, 10.208, 6.601], [0.714, 2.523, 7.911], [4.682, 3.587, 5.287], [3.867, 2.398, 7.63], [7.876, 6.725, 13.56], [2.387, 1.218, 12.326], [0.279, 1.008, 5.803], [9.062, 2.552, 9.148], [9.839, 7.079, 9.966], [3.622, 2.554, 6.01], [0.888, 7.77, 10.08], [5.108, 1.355, 12.425], [7.76, 7.676, 12.272], [6.201, 0.14, 6.336], [4.479, 6.776, 9.003], [0.213, 9.845, 14.416], [0.474, 1.209, 10.396], [4.22, 1.172, 8.655], [3.587, 1.033, 10.116], [7.399, 4.626, 5.399], [4.439, 8.884, 5.461], [8.222, 4.952, 7.846], [5.248, 6.187, 5.364], [5.854, 1.169, 8.862], [1.017, 6.368, 7.84], [5.783, 4.693, 5.782], [9.318, 7.638, 8.468], [3.754, 7.712, 15.569], [2.554, 8.787, 15.834], [3.987, 9.588, 12.034], [3.811, 0.739, 11.745], [0.163, 2.538, 12.634], [8.778, 4.847, 6.299], [6.156, 9.668, 10.632], [7.301, 9.563, 6.838], [8.658, 9.953, 6.06], [1.397, 8.745, 14.685], [0.466, 0.601, 15.434], [10.303, 7.266, 7.224], [7.638, 1.13, 10.587], [10.142, 0.188, 8.155], [4.367, 7.405, 7.529], [7.946, 2.748, 10.29], [7.586, 9.566, 8.441], [0.325, 8.695, 6.57], [10.347, 1.604, 8.922], [0.586, 2.57, 6.295], [8.355, 3.363, 11.723], [6.732, 8.081, 6.436], [8.483, 1.608, 13.744], [4.319, 7.933, 10.093], [8.772, 9.547, 21.699], [5.273, 6.825, 21.898], [1.774, 8.299, 23.284], [5.503, 7.966, 17.962], [3.515, 1.903, 23.708], [0.02, 0.462, 22.178], [5.266, 4.295, 21.701], [0.02, 5.711, 22.185], [5.502, 5.281, 17.899], [5.275, 8.298, 23.288], [3.611, 5.53, 19.936], [7.058, 2.974, 19.873], [7.021, 0.461, 22.185], [7.128, 8.258, 19.827], [7.019, 1.9, 23.713], [1.761, 0.454, 18.016], [0.023, 9.594, 23.651], [1.771, 6.824, 21.896], [6.306, 9.65, 14.954], [8.879, 3.921, 19.58], [1.77, 1.575, 21.892], [0.17, 0.252, 20.059], [8.767, 3.047, 23.289], [1.853, 9.299, 19.355], [3.298, 0.279, 20.087], [5.478, 0.094, 17.923], [6.969, 1.587, 18.34], [8.72, 2.684, 17.942], [1.767, 3.046, 23.285], [7.026, 9.594, 23.661], [0.267, 3.036, 19.872], [1.65, 5.779, 18.023], [3.522, 7.154, 23.708], [8.379, 0.027, 17.71], [7.084, 0.265, 20.01], [5.23, 4.068, 19.645], [2.071, 1.597, 16.354], [1.838, 4.499, 19.593], [0.019, 1.9, 23.709], [3.521, 5.711, 22.183], [8.772, 6.825, 21.897], [5.134, 3.816, 16.309], [1.811, 1.706, 19.591], [8.77, 1.578, 21.896], [10.282, 6.66, 18.136], [0.132, 8.241, 19.46], [3.525, 9.597, 23.659], [0.024, 7.152, 23.712], [3.3, 3.029, 20.037], [8.822, 9.475, 19.488], [5.278, 9.545, 21.703], [5.271, 1.574, 21.899], [6.908, 5.499, 20.067], [8.774, 8.298, 23.286], [7.02, 5.71, 22.186], [10.471, 5.54, 19.97], [1.97, 8.37, 17.33], [3.52, 0.461, 22.182], [7.01, 4.343, 23.662], [1.777, 9.546, 21.698], [3.918, 2.222, 15.74], [5.267, 3.049, 23.287], [8.729, 8.016, 17.928], [5.255, 2.778, 18.101], [5.338, 9.325, 19.506], [8.761, 4.297, 21.704], [7.025, 7.151, 23.713], [1.767, 4.296, 21.702], [7.04, 6.728, 18.417], [0.013, 4.343, 23.658], [3.516, 4.346, 23.659], [7.271, 7.118, 16.163], [8.677, 5.39, 18.13], [10.324, 5.99, 16.132], [6.296, 4.951, 15.129], [9.297, 9.266, 14.918], [3.538, 8.273, 19.548], [1.962, 3.1, 17.901], [6.709, 1.915, 16.168], [7.93, 9.081, 16.247], [5.144, 0.521, 16.007], [9.18, 2.052, 15.895], [5.696, 7.095, 14.69], [9.072, 3.958, 14.315], [8.127, 9.192, 12.402], [6.954, 0.313, 13.021], [0.749, 3.011, 15.683], [3.18, 10.29, 15.82], [1.485, 4.706, 16.258], [3.697, 6.756, 17.823], [8.451, 5.672, 15.173], [3.478, 4.963, 16.123]]}, "structure_after_r2SCAN": {"cell_angstrom": [10.5, 10.5, 29.0], "elements": "O Si O O Si O O O Si O O O Si Si O O Si O O Si Si Si O O O O O O O Si Si O O Si O Si Si O Si O O O O O O O Si O O Si O Si O Si O Si O O O Si O O O Si O O Si Si O O O O O O Hf O O Hf O Hf O Hf O O Hf O O O O O O Hf O O Hf Hf O O Hf O Hf O O O O O O Hf Hf Hf O Hf O Hf Hf O Hf O O O O Hf O O O Hf Hf O O Hf O O O Hf O O Hf O O O Hf O O O O O O O O O O Sc Sc Y Y O O Y O O Sc Y Sc O", "tags": "11101001111001111000000001101101110011010000100011111010011010010000101122212222121121212211212111112211211111222112112211221221122212111222122111111111111111111111", "positions_angstrom": [[0.277, 10.654, 12.721], [9.261, 3.21, 12.943], [5.963, 6.154, 9.222], [5.727, 4.44, 7.375], [5.028, 8.753, 11.235], [9.86, 3.636, 5.975], [4.069, 10.345, 7.713], [8.584, 7.068, 10.927], [0.895, 1.43, 11.944], [6.799, 3.748, 9.661], [6.024, 7.823, 12.176], [3.89, 1.062, 5.371], [5.192, 7.603, 6.159], [6.855, 0.148, 9.488], [0.131, 5.551, 10.0], [3.074, 5.926, 9.358], [1.491, 6.33, 9.387], [2.062, 2.992, 5.724], [9.553, 6.292, 6.133], [6.739, 4.906, 8.532], [4.602, 10.347, 6.168], [10.162, 10.208, 6.601], [0.714, 2.523, 7.911], [4.682, 3.587, 5.287], [3.867, 2.398, 7.63], [7.98, 7.047, 13.512], [2.477, 1.436, 12.311], [0.279, 1.008, 5.803], [9.029, 2.524, 9.059], [9.856, 7.061, 9.949], [3.622, 2.554, 6.01], [0.899, 7.748, 10.077], [5.194, 1.389, 12.424], [7.804, 7.838, 12.147], [6.201, 0.14, 6.336], [4.479, 6.776, 9.003], [0.256, 10.189, 14.287], [0.556, 1.331, 10.348], [4.22, 1.172, 8.655], [3.632, 1.075, 10.125], [7.399, 4.626, 5.399], [4.439, 8.884, 5.461], [8.222, 4.952, 7.846], [5.248, 6.187, 5.364], [5.866, 1.211, 8.796], [1.017, 6.368, 7.84], [5.783, 4.693, 5.782], [9.318, 7.638, 8.468], [3.852, 8.162, 15.379], [2.651, 9.226, 15.617], [3.945, 9.663, 12.007], [3.868, 0.822, 11.759], [0.279, 2.835, 12.48], [8.778, 4.847, 6.299], [6.048, 9.755, 10.53], [7.301, 9.563, 6.838], [8.658, 9.953, 6.06], [1.436, 9.09, 14.535], [0.565, 0.958, 15.262], [10.303, 7.266, 7.224], [7.629, 1.178, 10.551], [10.142, 0.188, 8.155], [4.367, 7.405, 7.529], [7.953, 2.781, 10.223], [7.586, 9.566, 8.441], [0.325, 8.695, 6.57], [10.347, 1.604, 8.922], [0.586, 2.57, 6.295], [8.422, 3.49, 11.579], [6.732, 8.081, 6.436], [8.627, 1.882, 13.635], [4.297, 7.911, 10.116], [8.897, 10.154, 21.437], [5.398, 7.431, 21.636], [1.899, 8.905, 23.022], [5.646, 8.498, 17.711], [3.64, 2.509, 23.446], [0.144, 1.068, 21.916], [5.391, 4.901, 21.44], [0.145, 6.317, 21.923], [5.605, 5.796, 17.669], [5.4, 8.904, 23.027], [3.726, 6.11, 19.688], [7.165, 3.539, 19.621], [7.146, 1.067, 21.923], [7.269, 8.822, 19.581], [7.144, 2.506, 23.451], [1.898, 0.972, 17.765], [0.148, 10.2, 23.389], [1.896, 7.43, 21.634], [6.388, 9.995, 14.791], [8.996, 4.473, 19.337], [1.894, 2.181, 21.63], [0.285, 0.832, 19.79], [8.892, 3.653, 23.027], [1.991, 9.848, 19.129], [3.412, 0.865, 19.828], [5.596, 0.604, 17.667], [7.061, 2.126, 18.105], [8.821, 3.22, 17.712], [1.892, 3.652, 23.023], [7.151, 10.2, 23.399], [0.386, 3.613, 19.615], [1.785, 6.298, 17.761], [3.647, 7.761, 23.446], [8.519, 0.567, 17.433], [7.213, 0.831, 19.749], [5.338, 4.611, 19.406], [2.182, 2.035, 16.079], [1.961, 5.064, 19.351], [0.144, 2.506, 23.447], [3.646, 6.317, 21.921], [8.897, 7.431, 21.635], [5.204, 4.261, 16.108], [1.934, 2.269, 19.307], [8.895, 2.184, 21.634], [10.429, 7.199, 17.886], [0.268, 8.803, 19.218], [3.65, 10.203, 23.398], [0.149, 7.758, 23.45], [3.416, 3.609, 19.782], [8.978, 10.036, 19.242], [5.403, 10.151, 21.441], [5.396, 2.18, 21.637], [7.033, 6.058, 19.829], [8.899, 8.904, 23.024], [7.145, 6.316, 21.924], [10.595, 6.122, 19.708], [2.081, 8.878, 17.13], [3.645, 1.067, 21.92], [7.135, 4.949, 23.401], [1.902, 10.152, 21.436], [4.028, 2.666, 15.495], [5.392, 3.655, 23.026], [8.867, 8.549, 17.718], [5.335, 3.27, 17.895], [5.484, 9.864, 19.262], [8.886, 4.903, 21.443], [7.149, 7.757, 23.452], [1.892, 4.902, 21.44], [7.166, 7.253, 18.198], [0.137, 4.949, 23.397], [3.641, 4.952, 23.398], [7.412, 7.52, 16.015], [8.802, 5.921, 17.875], [10.453, 6.41, 15.921], [6.449, 5.321, 14.991], [9.289, 9.694, 14.711], [3.682, 8.838, 19.311], [2.089, 3.621, 17.632], [6.804, 2.35, 15.951], [7.96, 9.518, 16.094], [5.25, 0.974, 15.74], [9.294, 2.371, 15.772], [5.794, 7.41, 14.593], [9.146, 4.296, 14.119], [8.186, 9.353, 12.074], [7.161, 0.488, 12.92], [0.853, 3.424, 15.444], [3.266, 10.734, 15.53], [1.613, 5.134, 16.038], [3.822, 7.285, 17.622], [8.567, 5.99, 15.108], [3.608, 5.454, 15.856]]}, "run_times": ["melt and quench of 2 cells with the learned potential PET-MAD, 64 runs (164 atoms): 2,066 to 5,312 s each on 4 vCPUs (AMD EPYC, Intel Xeon).", "r²SCAN relaxation, 128 runs (164 atoms): 88 to 698 s each on 16 vCPUs (AMD EPYC, Intel Xeon).", "HSE06 single point, 4 runs (164 atoms): 453 to 908 s each on 16 vCPUs (AMD EPYC, Intel Xeon)."]}